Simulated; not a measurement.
{"material": "amorphous Si₁O₁.₄₅N₀.₃₆ on 3C-SiC", "family": "amorphous insulators on silicon, germanium and other cubic channels", "design": {"channel": "3C-SiC", "host": "Si", "guest": "Si", "share": 0.4, "nitrogen": 0.2}, "what": "one periodic stack of amorphous Si₁O₁.₄₅N₀.₃₆ and 3C-SiC(001), with two interfaces", "formula": "C60N16O64Si104", "method": "A stack is periodic, with two abrupt interfaces on 3C-SiC(001), and has no native oxide, interlayer, hydrogen or fixed charge. Both of the channel's faces end in Si. The insulator has just enough extra anions to take the electrons of the faces' cut bonds. The insulator was melted and quenched between the faces by the learned potential PET-MAD, with every mass set to 25 u, under restraints that keep the channel whole, its back bonds free of anions, the anions apart and the film unpolarised. Then r²SCAN relaxed it for up to about eight steps at one k-point, with the channel's inner planes held, and lined up the two sides by the potentials at their atoms. The insulator's edges are medians over 6 cells of the glass alone, which PET-MAD quenched and r²SCAN relaxed. They are from PBE0 with 1/ε∞ of exact exchange, in one snapshot of PET-MAD's zero-point and 300 K vibrations. The channel's edges are HSE06's at r²SCAN's lattice, with the valence edge raised as spin–orbit coupling raises r²SCAN's. The code is our DFT code, but for the channel's lattice and spin–orbit shift and the glass's ε∞, which are VASP's.", "check_against_measurements": {"summary": "This method failed its check, against internal photoemission from one group on 12 channels and photoemission from seven groups on silicon. Between channels, a change in the insulator's conduction edge over the channel's valence edge was 0.68 eV off (root mean square), where 0.5 was allowed and predicting no change gives 0.70. A change of insulator was 0.69 eV off for electrons, against 0.64, and 0.87 for holes, against 0.92. Without silica, both were about twice as far off as predicting no change. Against internal photoemission, the conduction edges of insulators other than silica lay 0.5 eV too low on silicon, on average, and 0.5 eV too high on germanium. Barriers for holes were 0.7 eV too high on average, and Al₂O₃'s and HfO₂'s on silicon 0.9 to 2.3 eV too high. Nine of the alloy channels weren't compared, SiGe among them. The channel's gap, which the barrier for electrons subtracts, is unchecked, as are the density, the permittivity and the bonds.", "properties": {}}, "caveats": ["The potential feels no long-range field, and it sets where the ions near the interface end up, and so the interface's dipole. Melting eight pairs again in r²SCAN moved their mean barriers by up to 0.7 eV, and the standard errors leave that out.", "A stack has a gap if r²SCAN gives it over 0.3 eV at its one k-point. The others are averaged in, and the mean is unsound if they are the majority.", "By our own rule, a cell is partly crystallised if its cations' strongest Bragg peak is over half a perfect crystal's. Glassy ones have 0.15 to 0.4 of it, and some lie between.", "The hybrid's gaps of these glasses can miss those of real films by about 2 eV either way. Silica's is 9.9 eV against a measured 8.9 (Afanas'ev and Stesmans, 2000)."], "against_photoemission": "This very pair wasn't compared. In the check's SiO₂ on 3C-SiC, the insulator's conduction edge over the channel's valence edge is within 0.1 eV of one group's measured value, and the barrier for holes is 1.09 eV above what follows from that group's gap of the insulator. Nitrogen moves the valence edge, and this design may miss by another amount.", "this_stack": {"electron_barrier_ev": 3.583, "hole_barrier_ev": 1.586, "r2scan_gap_at_one_k_point_ev": 0.049}, "mean_of_all_stacks": {"electron_barrier_ev": 3.567, "hole_barrier_ev": 1.606, "percent_with_a_gap": 80.0}, "partly_crystallised": false, "strongest_bragg_peak_of_the_cations": 0.247, "mean_atom_of_the_channel_faces": {"bonds_to_insulator_anions": 1.85, "bonds_to_insulator_cations": 0.05, "bonds_along_the_face": 0.1, "share_with_under_four_bonds": 0.0}, "largest_force_left_ev_angstrom": 0.092, "quench_ps": 13.8, "structure_from_learned_potential": {"lattice_angstrom": [[8.708, 4.354, 0.0], [-4.354, 8.708, 0.0], [0.0, 0.0, 31.355]], "sites_fractional": [["Si", 0.9938, 0.9978, 0.4141], ["Si", 0.2763, 0.0929, 0.4118], ["Si", 0.2163, 0.4056, 0.411], ["Si", 0.449, 0.4876, 0.4193], ["Si", 0.4011, 0.8006, 0.4153], ["Si", 0.6951, 0.9014, 0.4176], ["Si", 0.5548, 0.1907, 0.4187], ["Si", 0.9356, 0.3022, 0.4185], ["Si", 0.8303, 0.6065, 0.4211], ["Si", 0.1136, 0.7043, 0.4139], ["C", 0.246, 0.2472, 0.3782], ["C", 0.3451, 0.946, 0.3802], ["C", 0.449, 0.6469, 0.383], ["C", 0.5405, 0.3495, 0.3849], ["C", 0.6419, 0.0531, 0.384], ["C", 0.7535, 0.7483, 0.385], ["C", 0.8556, 0.4489, 0.3859], ["C", 0.9512, 0.1513, 0.3807], ["C", 0.0493, 0.8502, 0.3807], ["C", 0.1532, 0.5551, 0.379], ["Si", 0.0971, 0.1994, 0.3452], ["Si", 0.1978, 0.8987, 0.3457], ["Si", 0.3026, 0.6018, 0.3458], ["Si", 0.3983, 0.2989, 0.3461], ["Si", 0.4969, 0.9994, 0.3469], ["Si", 0.6018, 0.6964, 0.349], ["Si", 0.6989, 0.3996, 0.3506], ["Si", 0.7961, 0.103, 0.3483], ["Si", 0.8988, 0.799, 0.3472], ["Si", 0.0005, 0.5005, 0.3471], ["C", 0.15, 0.05, 0.3124], ["C", 0.45, 0.15, 0.3124], ["C", 0.35, 0.45, 0.3124], ["C", 0.65, 0.55, 0.3124], ["C", 0.55, 0.85, 0.3124], ["C", 0.85, 0.95, 0.3124], ["C", 0.75, 0.25, 0.3124], ["C", 0.05, 0.35, 0.3124], ["C", 0.95, 0.65, 0.3124], ["C", 0.25, 0.75, 0.3124], ["Si", 0.0, 0.0, 0.2777], ["Si", 0.3, 0.1, 0.2777], ["Si", 0.2, 0.4, 0.2777], ["Si", 0.5, 0.5, 0.2777], ["Si", 0.4, 0.8, 0.2777], ["Si", 0.7, 0.9, 0.2777], ["Si", 0.6, 0.2, 0.2777], ["Si", 0.9, 0.3, 0.2777], ["Si", 0.8, 0.6, 0.2777], ["Si", 0.1, 0.7, 0.2777], ["C", 0.25, 0.25, 0.243], ["C", 0.35, 0.95, 0.243], ["C", 0.45, 0.65, 0.243], ["C", 0.55, 0.35, 0.243], ["C", 0.65, 0.05, 0.243], ["C", 0.75, 0.75, 0.243], ["C", 0.85, 0.45, 0.243], ["C", 0.95, 0.15, 0.243], ["C", 0.05, 0.85, 0.243], ["C", 0.15, 0.55, 0.243], ["Si", 0.1, 0.2, 0.2083], ["Si", 0.2, 0.9, 0.2083], ["Si", 0.3, 0.6, 0.2083], ["Si", 0.4, 0.3, 0.2083], ["Si", 0.5, 1.0, 0.2083], ["Si", 0.6, 0.7, 0.2083], ["Si", 0.7, 0.4, 0.2083], ["Si", 0.8, 0.1, 0.2083], ["Si", 0.9, 0.8, 0.2083], ["Si", 1.0, 0.5, 0.2083], ["C", 0.15, 0.05, 0.1736], ["C", 0.45, 0.15, 0.1736], ["C", 0.35, 0.45, 0.1736], ["C", 0.65, 0.55, 0.1736], ["C", 0.55, 0.85, 0.1736], ["C", 0.85, 0.95, 0.1736], ["C", 0.75, 0.25, 0.1736], ["C", 0.05, 0.35, 0.1736], ["C", 0.95, 0.65, 0.1736], ["C", 0.25, 0.75, 0.1736], ["Si", 0.0, 0.0, 0.1389], ["Si", 0.3, 0.1, 0.1389], ["Si", 0.2, 0.4, 0.1389], ["Si", 0.5, 0.5, 0.1389], ["Si", 0.4, 0.8, 0.1389], ["Si", 0.7, 0.9, 0.1389], ["Si", 0.6, 0.2, 0.1389], ["Si", 0.9, 0.3, 0.1389], ["Si", 0.8, 0.6, 0.1389], ["Si", 0.1, 0.7, 0.1389], ["C", 0.25, 0.25, 0.1041], ["C", 0.35, 0.95, 0.1041], ["C", 0.45, 0.65, 0.1041], ["C", 0.55, 0.35, 0.1041], ["C", 0.65, 0.05, 0.1041], ["C", 0.75, 0.75, 0.1041], ["C", 0.85, 0.45, 0.1041], ["C", 0.95, 0.15, 0.1041], ["C", 0.05, 0.85, 0.1041], ["C", 0.15, 0.55, 0.1041], ["Si", 0.1047, 0.2004, 0.0685], ["Si", 0.2017, 0.9004, 0.0697], ["Si", 0.2999, 0.6027, 0.0697], ["Si", 0.3957, 0.3024, 0.0675], ["Si", 0.4998, 1.0, 0.0683], ["Si", 0.6042, 0.7001, 0.068], ["Si", 0.6988, 0.4022, 0.0694], ["Si", 0.7981, 0.1032, 0.0712], ["Si", 0.8957, 0.8022, 0.0697], ["Si", 0.9999, 0.5007, 0.0702], ["C", 0.1548, 0.0479, 0.0334], ["C", 0.4431, 0.1509, 0.032], ["C", 0.3496, 0.4594, 0.0329], ["C", 0.6516, 0.5501, 0.0318], ["C", 0.5559, 0.8487, 0.0329], ["C", 0.8478, 0.9587, 0.0377], ["C", 0.7482, 0.2514, 0.0365], ["C", 0.0551, 0.3522, 0.0342], ["C", 0.945, 0.6497, 0.0362], ["C", 0.2505, 0.752, 0.0348], ["Si", 0.997, 0.0047, 0.0032], ["Si", 0.3056, 0.0688, 0.995], ["Si", 0.1906, 0.4382, 0.999], ["Si", 0.5002, 0.5033, 0.9956], ["Si", 0.4073, 0.7847, 0.9994], ["Si", 0.7019, 0.9288, 0.9978], ["Si", 0.5964, 0.2118, 0.0013], ["Si", 0.9031, 0.2893, 0.0033], ["Si", 0.8135, 0.5716, 0.9987], ["Si", 0.0898, 0.7167, 0.0027], ["O", 0.06, 0.8068, 0.5941], ["O", 0.4875, 0.6995, 0.6984], ["Si", 0.4774, 0.7393, 0.6473], ["O", 0.7825, 0.6719, 0.8547], ["Si", 0.8538, 0.8231, 0.9517], ["O", 0.6321, 0.6475, 0.5356], ["O", 0.9735, 0.4771, 0.7164], ["Si", 0.0221, 0.8263, 0.6934], ["O", 0.8658, 0.2374, 0.4599], ["O", 0.3072, 0.512, 0.7379], ["Si", 0.3176, 0.3097, 0.8336], ["O", 0.3121, 0.2423, 0.7294], ["N", 0.513, 0.6446, 0.7833], ["O", 0.8878, 0.2825, 0.5666], ["Si", 0.9115, 0.8675, 0.6094], ["O", 0.4517, 0.4106, 0.5951], ["O", 0.0845, 0.9705, 0.7055], ["O", 0.2559, 0.7514, 0.4399], ["O", 0.1312, 0.5796, 0.9769], ["Si", 0.453, 0.0518, 0.6591], ["Si", 0.961, 0.3291, 0.6938], ["O", 0.3377, 0.2972, 0.8849], ["N", 0.7232, 0.1085, 0.5255], ["N", 0.2367, 0.692, 0.8081], ["Si", 0.8953, 0.5958, 0.7424], ["O", 0.6538, 0.3901, 0.5243], ["Si", 0.6561, 0.2726, 0.6812], ["O", 0.8567, 0.4242, 0.9767], ["O", 0.2189, 0.288, 0.5851], ["Si", 0.8467, 0.3807, 0.6067], ["O", 0.3633, 0.9239, 0.9755], ["O", 0.7168, 0.0991, 0.7699], ["N", 0.1971, 0.0494, 0.7744], ["N", 0.2521, 0.406, 0.6621], ["Si", 0.6145, 0.018, 0.7374], ["O", 0.8938, 0.8482, 0.6599], ["Si", 0.7319, 0.8204, 0.8711], ["O", 0.1377, 0.0462, 0.4384], ["O", 0.306, 0.0441, 0.6821], ["Si", 0.3467, 0.3847, 0.7055], ["O", 0.8244, 0.5327, 0.586], ["O", 0.2409, 0.3715, 0.956], ["N", 0.9492, 0.1388, 0.8271], ["Si", 0.7076, 0.6514, 0.5828], ["O", 0.4082, 0.1363, 0.4393], ["Si", 0.8716, 0.1218, 0.558], ["O", 0.6635, 0.8579, 0.7362], ["Si", 0.1636, 0.6991, 0.6193], ["N", 0.4559, 0.6502, 0.964], ["Si", 0.2247, 0.2562, 0.9199], ["O", 0.0664, 0.2181, 0.7113], ["Si", 0.8168, 0.037, 0.8063], ["O", 0.3894, 0.4515, 0.815], ["O", 0.0758, 0.2417, 0.8988], ["O", 0.9147, 0.5644, 0.7921], ["Si", 0.8224, 0.5201, 0.8323], ["O", 0.8092, 0.6624, 0.9557], ["O", 0.7321, 0.6035, 0.7296], ["Si", 0.3607, 0.0401, 0.7941], ["O", 0.0801, 0.3615, 0.439], ["O", 0.5118, 0.9024, 0.6437], ["Si", 0.4646, 0.6991, 0.9069], ["O", 0.4515, 0.2166, 0.5371], ["O", 0.5918, 0.808, 0.9007], ["N", 0.3343, 0.7218, 0.6185], ["N", 0.6799, 0.4346, 0.821], ["O", 0.7468, 0.5662, 0.4631], ["Si", 0.5561, 0.4522, 0.6335], ["Si", 0.5998, 0.7019, 0.7374], ["O", 0.9495, 0.1479, 0.9783], ["O", 0.3168, 0.7615, 0.8924], ["O", 0.9683, 0.0673, 0.5179], ["O", 0.438, 0.1471, 0.6168], ["O", 0.3812, 0.9253, 0.8309], ["O", 0.9785, 0.6592, 0.4413], ["O", 0.9305, 0.93, 0.7871], ["Si", 0.6032, 0.2332, 0.5159], ["O", 0.2582, 0.1243, 0.9492], ["Si", 0.0648, 0.0057, 0.8076], ["O", 0.1315, 0.5481, 0.5985], ["Si", 0.8414, 0.0905, 0.4844], ["N", 0.5164, 0.391, 0.6849], ["O", 0.7166, 0.9456, 0.8377], ["Si", 0.2621, 0.8144, 0.8441], ["N", 0.6951, 0.3406, 0.6308], ["O", 0.5046, 0.5743, 0.8756], ["O", 0.9234, 0.4168, 0.8594], ["O", 0.4939, 0.5227, 0.4683], ["Si", 0.3849, 0.2623, 0.5836], ["Si", 0.1914, 0.104, 0.719], ["O", 0.5462, 0.85, 0.4403], ["O", 0.6137, 0.2342, 0.4637], ["Si", 0.1489, 0.3964, 0.6204], ["Si", 0.3394, 0.5959, 0.7805], ["O", 0.6452, 0.0746, 0.9756], ["O", 0.1248, 0.7188, 0.6693], ["N", 0.9852, 0.3561, 0.6394], ["N", 0.5951, 0.6248, 0.6244], ["O", 0.7836, 0.7978, 0.5842], ["O", 0.4053, 0.1867, 0.8145], ["N", 0.5912, 0.1103, 0.6903], ["O", 0.8035, 0.2803, 0.705], ["N", 0.0178, 0.8535, 0.9741], ["Si", 0.0157, 0.2815, 0.8509], ["Si", 0.5448, 0.53, 0.826], ["O", 0.1559, 0.3203, 0.8237], ["O", 0.8523, 0.8747, 0.9037], ["O", 0.1259, 0.9153, 0.8477], ["O", 0.8953, 0.0307, 0.5994], ["O", 0.5499, 0.3531, 0.975], ["Si", 0.6309, 0.5322, 0.4991], ["O", 0.9664, 0.7398, 0.733], ["O", 0.4621, 0.0029, 0.7561], ["N", 0.8427, 0.9633, 0.4452]]}, "structure_after_r2scan": {"lattice_angstrom": [[8.708, 4.354, 0.0], [-4.354, 8.708, 0.0], [0.0, 0.0, 31.355]], "sites_fractional": [["Si", 0.9954, 0.9975, 0.4135], ["Si", 0.277, 0.0938, 0.4114], ["Si", 0.2156, 0.405, 0.4106], ["Si", 0.45, 0.4866, 0.4186], ["Si", 0.4008, 0.8003, 0.415], ["Si", 0.6953, 0.9006, 0.4172], ["Si", 0.5565, 0.1866, 0.4181], ["Si", 0.9362, 0.3018, 0.4185], ["Si", 0.8303, 0.6052, 0.4206], ["Si", 0.1134, 0.704, 0.4138], ["C", 0.2458, 0.2475, 0.3778], ["C", 0.3456, 0.9462, 0.3802], ["C", 0.4497, 0.6464, 0.3831], ["C", 0.5425, 0.348, 0.3855], ["C", 0.642, 0.0516, 0.3834], ["C", 0.7538, 0.7473, 0.385], ["C", 0.856, 0.4482, 0.3859], ["C", 0.9509, 0.1515, 0.3808], ["C", 0.0498, 0.8496, 0.3806], ["C", 0.1535, 0.5545, 0.379], ["Si", 0.0968, 0.1996, 0.3452], ["Si", 0.1982, 0.8989, 0.3459], ["Si", 0.3025, 0.6019, 0.346], ["Si", 0.3988, 0.2983, 0.3463], ["Si", 0.4971, 0.999, 0.3468], ["Si", 0.6022, 0.6964, 0.3491], ["Si", 0.6997, 0.3992, 0.3506], ["Si", 0.7963, 0.1028, 0.3482], ["Si", 0.899, 0.7988, 0.3473], ["Si", 0.0008, 0.5002, 0.3472], ["C", 0.15, 0.05, 0.3124], ["C", 0.45, 0.15, 0.3124], ["C", 0.35, 0.45, 0.3124], ["C", 0.65, 0.55, 0.3124], ["C", 0.55, 0.85, 0.3124], ["C", 0.85, 0.95, 0.3124], ["C", 0.75, 0.25, 0.3124], ["C", 0.05, 0.35, 0.3124], ["C", 0.95, 0.65, 0.3124], ["C", 0.25, 0.75, 0.3124], ["Si", 0.0, 0.0, 0.2777], ["Si", 0.3, 0.1, 0.2777], ["Si", 0.2, 0.4, 0.2777], ["Si", 0.5, 0.5, 0.2777], ["Si", 0.4, 0.8, 0.2777], ["Si", 0.7, 0.9, 0.2777], ["Si", 0.6, 0.2, 0.2777], ["Si", 0.9, 0.3, 0.2777], ["Si", 0.8, 0.6, 0.2777], ["Si", 0.1, 0.7, 0.2777], ["C", 0.25, 0.25, 0.243], ["C", 0.35, 0.95, 0.243], ["C", 0.45, 0.65, 0.243], ["C", 0.55, 0.35, 0.243], ["C", 0.65, 0.05, 0.243], ["C", 0.75, 0.75, 0.243], ["C", 0.85, 0.45, 0.243], ["C", 0.95, 0.15, 0.243], ["C", 0.05, 0.85, 0.243], ["C", 0.15, 0.55, 0.243], ["Si", 0.1, 0.2, 0.2083], ["Si", 0.2, 0.9, 0.2083], ["Si", 0.3, 0.6, 0.2083], ["Si", 0.4, 0.3, 0.2083], ["Si", 0.5, 1.0, 0.2083], ["Si", 0.6, 0.7, 0.2083], ["Si", 0.7, 0.4, 0.2083], ["Si", 0.8, 0.1, 0.2083], ["Si", 0.9, 0.8, 0.2083], ["Si", 1.0, 0.5, 0.2083], ["C", 0.15, 0.05, 0.1736], ["C", 0.45, 0.15, 0.1736], ["C", 0.35, 0.45, 0.1736], ["C", 0.65, 0.55, 0.1736], ["C", 0.55, 0.85, 0.1736], ["C", 0.85, 0.95, 0.1736], ["C", 0.75, 0.25, 0.1736], ["C", 0.05, 0.35, 0.1736], ["C", 0.95, 0.65, 0.1736], ["C", 0.25, 0.75, 0.1736], ["Si", 0.0, 0.0, 0.1389], ["Si", 0.3, 0.1, 0.1389], ["Si", 0.2, 0.4, 0.1389], ["Si", 0.5, 0.5, 0.1389], ["Si", 0.4, 0.8, 0.1389], ["Si", 0.7, 0.9, 0.1389], ["Si", 0.6, 0.2, 0.1389], ["Si", 0.9, 0.3, 0.1389], ["Si", 0.8, 0.6, 0.1389], ["Si", 0.1, 0.7, 0.1389], ["C", 0.25, 0.25, 0.1041], ["C", 0.35, 0.95, 0.1041], ["C", 0.45, 0.65, 0.1041], ["C", 0.55, 0.35, 0.1041], ["C", 0.65, 0.05, 0.1041], ["C", 0.75, 0.75, 0.1041], ["C", 0.85, 0.45, 0.1041], ["C", 0.95, 0.15, 0.1041], ["C", 0.05, 0.85, 0.1041], ["C", 0.15, 0.55, 0.1041], ["Si", 0.1047, 0.2004, 0.0687], ["Si", 0.2021, 0.8998, 0.0699], ["Si", 0.2998, 0.6012, 0.0697], ["Si", 0.3963, 0.3012, 0.0678], ["Si", 0.5005, 0.9989, 0.0686], ["Si", 0.6048, 0.6992, 0.0683], ["Si", 0.6995, 0.4009, 0.0696], ["Si", 0.7982, 0.1027, 0.0713], ["Si", 0.8961, 0.8015, 0.0699], ["Si", 0.0002, 0.5003, 0.0702], ["C", 0.1559, 0.0474, 0.0339], ["C", 0.4449, 0.1491, 0.0326], ["C", 0.349, 0.4565, 0.0326], ["C", 0.6525, 0.5486, 0.0323], ["C", 0.5578, 0.8478, 0.0331], ["C", 0.8488, 0.9579, 0.0378], ["C", 0.7487, 0.2501, 0.0365], ["C", 0.0553, 0.3518, 0.0343], ["C", 0.9456, 0.6493, 0.0364], ["C", 0.2516, 0.7512, 0.0353], ["Si", 0.9988, 0.0048, 0.0036], ["Si", 0.3083, 0.0669, 0.9969], ["Si", 0.1899, 0.4361, 0.9989], ["Si", 0.5019, 0.4997, 0.9972], ["Si", 0.4083, 0.7844, 0.0005], ["Si", 0.7027, 0.9288, 0.9988], ["Si", 0.5974, 0.2093, 0.0017], ["Si", 0.9033, 0.2894, 0.0037], ["Si", 0.8136, 0.5711, 0.9994], ["Si", 0.0912, 0.7156, 0.0035], ["O", 0.0681, 0.7874, 0.5942], ["O", 0.4954, 0.679, 0.7], ["Si", 0.4856, 0.7201, 0.6487], ["O", 0.7871, 0.6555, 0.857], ["Si", 0.8563, 0.8215, 0.9527], ["O", 0.6361, 0.6334, 0.5366], ["O", 0.9838, 0.4531, 0.7203], ["Si", 0.0304, 0.8081, 0.6936], ["O", 0.8697, 0.239, 0.4611], ["O", 0.3192, 0.4887, 0.7401], ["Si", 0.3205, 0.3004, 0.8348], ["O", 0.3222, 0.2204, 0.7297], ["N", 0.5259, 0.6294, 0.7854], ["O", 0.9046, 0.2703, 0.5685], ["Si", 0.921, 0.8531, 0.609], ["O", 0.4602, 0.3909, 0.5964], ["O", 0.0968, 0.9473, 0.7081], ["O", 0.2561, 0.7504, 0.4396], ["O", 0.1336, 0.5798, 0.9774], ["Si", 0.4627, 0.0325, 0.6601], ["Si", 0.9702, 0.3089, 0.6953], ["O", 0.3416, 0.2854, 0.8855], ["N", 0.7337, 0.102, 0.5275], ["N", 0.2676, 0.7007, 0.8039], ["Si", 0.9024, 0.5757, 0.7431], ["O", 0.6547, 0.3787, 0.5225], ["Si", 0.6664, 0.2526, 0.6816], ["O", 0.8568, 0.4241, 0.9769], ["O", 0.2289, 0.2683, 0.5879], ["Si", 0.8569, 0.3668, 0.6076], ["O", 0.364, 0.9222, 0.976], ["O", 0.7325, 0.0808, 0.7693], ["N", 0.2092, 0.0343, 0.7757], ["N", 0.2618, 0.3957, 0.6638], ["Si", 0.6265, 0.0011, 0.7381], ["O", 0.905, 0.8363, 0.6598], ["Si", 0.7388, 0.8078, 0.8722], ["O", 0.1388, 0.0467, 0.4378], ["O", 0.3159, 0.0216, 0.6831], ["Si", 0.3573, 0.3629, 0.7066], ["O", 0.831, 0.5191, 0.5877], ["O", 0.2294, 0.3726, 0.9538], ["N", 0.9589, 0.1204, 0.8265], ["Si", 0.7137, 0.6368, 0.5829], ["O", 0.407, 0.1414, 0.439], ["Si", 0.8842, 0.1108, 0.5574], ["O", 0.6743, 0.8402, 0.7363], ["Si", 0.1711, 0.6799, 0.6193], ["N", 0.4589, 0.6476, 0.9652], ["Si", 0.2265, 0.2493, 0.9209], ["O", 0.0775, 0.1961, 0.7102], ["Si", 0.8289, 0.016, 0.8061], ["O", 0.3908, 0.4486, 0.819], ["O", 0.0819, 0.2229, 0.8978], ["O", 0.9191, 0.5534, 0.7935], ["Si", 0.8299, 0.5081, 0.834], ["O", 0.8083, 0.6619, 0.9561], ["O", 0.739, 0.5819, 0.7302], ["Si", 0.3731, 0.0351, 0.7953], ["O", 0.0813, 0.3606, 0.4389], ["O", 0.5208, 0.8821, 0.6458], ["Si", 0.4732, 0.6885, 0.9102], ["O", 0.4589, 0.1997, 0.5381], ["O", 0.5969, 0.798, 0.9001], ["N", 0.3428, 0.7068, 0.6189], ["N", 0.6835, 0.4245, 0.821], ["O", 0.7464, 0.5636, 0.4629], ["Si", 0.5657, 0.4326, 0.6342], ["Si", 0.6113, 0.6861, 0.7376], ["O", 0.951, 0.1479, 0.9786], ["O", 0.3277, 0.746, 0.8916], ["O", 0.9766, 0.0638, 0.5162], ["O", 0.4477, 0.1279, 0.618], ["O", 0.3926, 0.9295, 0.835], ["O", 0.978, 0.658, 0.4408], ["O", 0.944, 0.9087, 0.7876], ["Si", 0.6095, 0.2193, 0.516], ["O", 0.2652, 0.1238, 0.9508], ["Si", 0.0756, 0.9886, 0.8081], ["O", 0.1422, 0.5292, 0.5987], ["Si", 0.8449, 0.0895, 0.4838], ["N", 0.5255, 0.3705, 0.6854], ["O", 0.7251, 0.9252, 0.836], ["Si", 0.2794, 0.8114, 0.8456], ["N", 0.7059, 0.3232, 0.6318], ["O", 0.5172, 0.559, 0.8801], ["O", 0.9244, 0.3974, 0.8597], ["O", 0.4933, 0.5146, 0.4686], ["Si", 0.3948, 0.2423, 0.5845], ["Si", 0.2023, 0.0829, 0.7198], ["O", 0.5461, 0.8492, 0.44], ["O", 0.6223, 0.2043, 0.4644], ["Si", 0.1586, 0.3788, 0.6218], ["Si", 0.3533, 0.5773, 0.7808], ["O", 0.6459, 0.0723, 0.9754], ["O", 0.1338, 0.7011, 0.6693], ["N", 0.9947, 0.3443, 0.6414], ["N", 0.6003, 0.6064, 0.625], ["O", 0.7898, 0.7828, 0.5859], ["O", 0.4138, 0.1866, 0.8129], ["N", 0.6011, 0.0911, 0.6911], ["O", 0.8127, 0.2605, 0.7058], ["N", 0.0197, 0.8527, 0.9746], ["Si", 0.0206, 0.2637, 0.851], ["Si", 0.5494, 0.5207, 0.8307], ["O", 0.1595, 0.3113, 0.8238], ["O", 0.8578, 0.8661, 0.9036], ["O", 0.1355, 0.8978, 0.8483], ["O", 0.9111, 0.0154, 0.598], ["O", 0.5495, 0.3503, 0.9755], ["Si", 0.6321, 0.5229, 0.4981], ["O", 0.9714, 0.7185, 0.7319], ["O", 0.477, 0.9872, 0.7591], ["N", 0.8434, 0.9635, 0.4448]]}, "definitions": "The barrier for holes is the channel's valence edge less the insulator's, and that for electrons is the insulator's conduction edge less the channel's. By our own rule, the glass's valence edge passes over one filled level for every 20 anions, which in oxides usually puts it 0.2 to 0.7 eV under the highest, and with nitrogen can put it further. Its conduction edge passes over up to as many empty levels that are spread over fewer than ten atoms.", "run_times": ["r²SCAN and HSE06 on the channel's crystal in our DFT code (8 atoms): 9 s on 16 vCPUs (AMD EPYC).", "melt, quench and vibrations of the glass with PET-MAD, 6 runs (121 atoms): 1,526 to 1,768 s each on 4 vCPUs (Intel Xeon).", "r²SCAN relaxation of the glass in our DFT code, 6 runs (121 atoms): 119 to 493 s each on 16 vCPUs (AMD EPYC, Intel Xeon).", "levels of the glass in our DFT code, once with HSE06 and twice with dielectric-dependent PBE0, 6 runs (121 atoms): 172 to 542 s each on 16 vCPUs (AMD EPYC, Intel Xeon).", "melt and quench of the insulator on the channel with PET-MAD, 10 runs (244 atoms): 633 to 1,886 s each on 16 vCPUs (AMD EPYC, Intel Xeon).", "r²SCAN relaxation of the stack in our DFT code, 10 runs (244 atoms): 61 to 197 s each on 16 vCPUs (AMD EPYC, Intel Xeon)."]}